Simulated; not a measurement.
{"formula": "Bi4SeS2", "space_group": "R-3m", "property": "phonon-limited electrical resistivity", "method": {"name": "An attempt at harmonic phonons and their coupling to the electrons by linear response in r²SCAN, without spin–orbit coupling, and then at the Boltzmann equation, whose result our own script scales to the converged plasma energy", "program": "dft", "known_error": "In our tests it gave 0.35 to 1.6 times the measured resistivities of 37 compounds, and typically 0.85 times. Those runs had passed the checks that this one failed."}, "notes": ["Se and S are ordered here on sites with like surroundings, over which a real sample may mix them at random. The resistivity is the ordered model's. Scattering by disorder is left out, and can far outweigh the phonons', so the disordered alloy's may be many times higher.", "Spin–orbit coupling is left out, which may matter with Bi.", "The second relaxation and the linear response have no dispersion forces."], "caution": "Some of these results are doubtful; see the notes after them.", "values": {"resistivity_300K_microohm_cm": null}, "structure": {"cell": {"a": 4.207, "c": 39.907}, "sites": [["Bi", "6c", 0, 0, 0.1447], ["Bi", "6c", 0, 0, 0.2862], ["Se", "3a", 0, 0, 0], ["S", "6c", 0, 0, 0.4143]], "relaxed_in": "r²SCAN+rVV10", "starting_structure": "a calculated one, made by putting other elements into a structure from the Materials Project or the Crystallography Open Database and relaxing it with the learned potential PET-OMat"}, "ground_state": {"method": "r²SCAN+rVV10", "program": "dft", "energy_above_hull_meV_per_atom": 42, "magnetic_order": "none"}, "notes_on_the_results": {"notes": ["No value is given. It is a semimetal or a poor metal, with a plasma energy of 1.3 eV in r²SCAN, whose few carriers depend too much on the functional and the mesh.", "The run's numbers follow all the same. They may be far off.", "The DFT code relaxed the crystal again in r²SCAN, where its volume is 4.2% larger, its cell's proportions change by 4% and its atoms move by up to 0.11 Å. Linear response gave its harmonic phonons and their coupling to the electrons, on a mesh that stands for a supercell 17 Å wide. The electrons' smearing of 0.4 eV, with which the phonons were calculated, can hide a weak charge-density wave. For the sums over the Fermi surface, the phonons and their coupling were interpolated onto a much denser mesh.", "By the Boltzmann equation, phonons give a perfect crystal 157 μΩ cm at 300 K, as the inverse of its mean conductivity. It is 118 in the plane of a and b, and 449 along c.", "Carriers, in r²SCAN: a plasma energy of 1.30 eV, 0.11 states per eV per atom at the Fermi level, and a root mean square speed of 0.42 × 10⁶ m/s. The plasma energy is a root mean square over directions. It is 1.52 in the plane of a and b, and 0.697 along c.", "Scattering: λ = 0.24, and λ_tr = 0.23 with each collision counted by how much it turns the current. Half of λ_tr comes from phonons under 9.0 meV. The lifetime, by Drude's formula, is 18.4 fs.", "In μΩ cm, the resistivity is 1207 λ_tr over the square of the plasma energy in eV, times 0.98 for how fully 300 K excites the phonons, and times 0.96 for the rest: the current favours the states that scatter least, and the bands change within kT of the Fermi level. With only the temperature and the phonons' excitation changed, as in Ziman's formula, it rises by 0.345% per K at 300 K, and falls to 33.3 μΩ cm at 77 K, where that formula errs high. Half of the resistivity at 77 K comes from phonons under 3.5 meV.", "The mean free path, weighted by the current, is 10.5 nm. A square wire 8 nm wide along the best of three directions at right angles would have 226 μΩ cm, if its walls scatter every electron diffusely. Wires in other directions may differ: in our two tests on cubic metals, they gave up to 7% more in NiAl, and about twice as much in ReO₃.", "By Drude's formula, the resistivity is scaled from the plasma energy on the Fermi surface's mesh to the converged one. The mean free path isn't scaled, and its change with the mesh isn't given. With an eighth of the points on the mesh for the Fermi surface, the resistivity comes out 8% lower, and changes by up to 22% along single directions, and the wire's differs by 15%. That is usually mostly the coarser mesh's own error, and no error bar. The full mesh's density of states is within 3% of the converged one. The phonons' own mesh wasn't refined. At q = (0, 0, 1.5) and q = (0.5, 0, 0.5) in the reciprocal axes of the cell that is given, where a distortion would double the primitive cell, the phonons are merely interpolated, so an instability there could be missed. The usual correction of the interpolated phonons, from a finer mesh of k-points, couldn't be had, so they are interpolated plainly, which can put λ a fifth or more off."]}, "run_times": {"this_property": ["r²SCAN single point (7 atoms, 64 k-points): 11 s on 4 vCPUs (Intel Xeon Platinum 8259CL).", "r²SCAN relaxation (7 atoms, 196 k-points, 8 steps): 24 s on 4 vCPUs (Intel Xeon Platinum 8259CL).", "r²SCAN relaxation (7 atoms, 432 k-points, 5 steps): 6 s on 16 vCPUs (AMD EPYC).", "r²SCAN DFPT electron–phonon coupling with its ground state, Boltzmann resistivity and Eliashberg equations (7 atoms, 128 k-points, 16-point q-mesh, 3,456-point fine k- and q-mesh): 32 min on 60 vCPUs (AMD EPYC).", "Together these used 32 vCPU-hours."]}}